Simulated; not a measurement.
{"formula": "MgWO4", "space_group": "C2/c", "property": "refractive index and optical absorption", "method": {"name": "r²SCAN by independent particles, moved to HSE06's gap, without excitons, local fields, phonons or spin–orbit coupling", "program": "dft", "known_error": "In our tests on 54 crystals with direct gaps over 1.2 eV, it missed the refractive index measured below the gap by 3% on average, while Abbe numbers were about a quarter too high, and absorption near the edge was often only half the measured."}, "notes": ["If p, d or f levels of W form a band edge, spin–orbit coupling mixes them, which can brighten a weak or forbidden transition, though not one that parity forbids, and can shrink the spread between polarisations.", "The onsets share the error of HSE06's gap. In our tests on 35 oxides of early transition metals to which it gave over 4 eV, HSE06's gap was always wider than the measured one, mostly an edge of absorption, by 1.0 eV on average.", "Coordinates of k are in the reciprocal axes of the conventional cell.", "The remaining notes are on the crystal's structure and ground state.", "In a wide-gap oxide of Ti, V, Nb, Ta, Mo or W, the gap in r²SCAN is typically 0 to 15% below the measured edge of absorption, by our tests."], "caution": "The crystal's structure or ground state is in some doubt; see the notes after the results.", "structure": {"cell": {"a": 10.778, "b": 5.69, "c": 4.845, "beta": 113.28}, "sites": [["Mg", "4c", 0.25, 0.25, 0], ["W", "4e", 0, 0.1932, 0.25], ["O", "8f", 0.1037, 0.0997, 0.653], ["O", "8f", 0.1249, 0.3759, 0.2068]], "relaxed_in": "r²SCAN", "starting_structure": "a calculated one from the Open Quantum Materials Database"}, "values": {"refractive_index_at_long_wavelengths": 2.06, "electronic_permittivity": 4.24, "refractive_index_at_589_nm": 2.11, "refractive_index_at_589_nm_by_polarisation": {"along b": 2.04, "nearly perpendicular to the ab plane": 2.08, "at 6° from a": 2.2}, "birefringence_at_long_wavelengths": 0.147, "birefringence_at_589_nm": 0.158, "abbe_number": 31, "onset_of_direct_absorption_at_1_per_μm_eV": 5.27, "onset_above_band_gap_eV": 0.12, "onset_of_direct_absorption_at_10_per_μm_eV": 5.36, "direct_absorption_at_589_nm_per_μm": 0, "efficiency_of_an_ideal_solar_cell_0.5_μm_thick_by_direct_absorption_percent": 0.0}, "measured": ["Measured on MgWO4 (P2/c): refractive index 2.167 (at 1064 nm, greatest principal value, prisms).", "Measured on MgWO4 (P2/c): refractive index 2.2027 (at 633 nm, greatest principal value, prism coupler).", "Measured on MgWO4 (P2/c): refractive index 1.988 (at 633 nm, least principal value, prism coupler)."], "ground_state": {"method": "r²SCAN", "program": "dft", "energy_above_hull_meV_per_atom": 92, "magnetic_order": "none"}, "notes_on_the_results": {"notes": ["Every transition is moved up by 1.09 eV, which makes the least direct gap 5.27 eV, as in HSE06. The band gap in HSE06 is 5.16 eV, and without phonons nothing is absorbed between the two.", "The transition across r²SCAN's least direct gap, at a point near k = (0, 0.44, 0), is weak: its Kane energy 2|p|²/m is 0.43 eV, as a mean over polarisations. The first transition at that point whose mean Kane energy is 1 eV or more lies 0.99 eV higher. But absorption is strong just above that gap, so the transition across the least direct gap doesn't describe the edge.", "Some polarisation reaches 1 per μm at 5.27 eV, and at 5.42 eV all of them do, a spread of 0.15 eV. The first polarisation lies nearly perpendicular to the ab plane and the last at 5° from a, 90° apart.", "Up to 12 eV, the mean ε₂, smoothed by 0.1 eV, has peaks of 6.6 at 6.2 eV, 7.1 at 7.0 eV and 5.2 at 10.8 eV.", "The remaining notes are on the crystal's structure and ground state.", "The crystal lies 92 meV per atom above another structure of this formula, a measured one (COD 9013903) in space group P2/c."]}, "run_times": {"this_property": ["HSE06 single point with band energies (12 atoms, 48 k-points, bands at 7 k-points): 13 s on 16 vCPUs (AMD EPYC).", "r²SCAN single point with independent-particle optics (12 atoms, 135 k-points, 91 bands, k·p interpolation between the k-points): 55 s on 4 vCPUs (AMD EPYC).", "r²SCAN single point with independent-particle optics (12 atoms, 135 k-points, 1 k-point for the optics, 30 empty bands): 11 s on 4 vCPUs (AMD EPYC).", "Together these used 7.9 vCPU-minutes."]}}